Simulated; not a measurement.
{"formula": "Ba2Au3Ga4Sn", "space_group": "P-4m2", "property": "relaxed structure and formation energy", "method": {"name": "r²SCAN", "program": "our DFT code", "known_error": "On alloys and other crystals with few anions or none in our tests, it missed measured formation enthalpies by 0.05 eV per atom and volumes by 1.5% on average. Its competing phases and elements may have used any of our builds. Put on one zero, their energies agreed within 0.13 meV per atom in nine of ten, but about one magnetic run in fifty ended in another state."}, "notes": ["A learned potential took the relaxation's first steps, and DFT finished it. No distortion of lower symmetry was looked for, except any that an order of spins or orbitals brings, so the crystal may be unstable against one.", "The values with spin–orbit coupling rest on a further run, with no atom moved. All the others leave it out. In our tests on six compounds, our DFT code and VASP differed by 0.01 eV per atom on average in the coupling's effect on the formation energy.", "The hull is built from a list of measured and predicted phases of these elements, in the same method. Most of those were relaxed by a learned potential and then loosely by DFT, which in a few left the potential's cell as it was.", "In our tests the cohesive energies of 22 transition metals missed by 0.4 eV per atom on average, and a compound carries its elements' errors in proportion.", "The states at the Fermi level are averaged over about 0.1 eV.", "A label such as Au1 counts that element's sites, in the structure's order.", "The formation energy is relative to bcc Ba, fcc Au, α-Ga and grey Sn.", "Our list of phases has no other structure of this formula, so none was compared.", "r²SCAN puts grey tin, the reference for Sn, about 0.1 eV per atom too far below white tin, the metal (against the real difference in Mehl et al., arXiv:2010.07168). So a metal's formation energy can be about 0.1 eV too high for each Sn atom, as our fit to measured intermetallics also finds, with a wide scatter. That changes its energy above the hull only where elemental Sn is a competing phase."], "values": {"formation_energy_eV_per_atom": -0.599, "energy_above_hull_meV_per_atom": 15, "cohesive_energy_eV_per_atom": 3.49, "band_gap_eV": 0.0, "states_at_fermi_level_per_eV_per_atom": 0.46, "unenhanced_sommerfeld_coefficient_mJ_per_K2_per_mol_of_atoms": 1.09, "density_g_per_cm3": 8.94, "volume_Å3_per_atom": 23.45, "magnetic_order": "none", "formation_energy_with_spin_orbit_eV_per_atom": -0.611, "band_gap_with_spin_orbit_eV": 0.0, "states_at_fermi_level_with_spin_orbit_per_eV_per_atom": 0.46, "dimensions_of_bonding": 3, "is_polar": false, "nearest_neighbours_Å": {"Au–Ga": 2.63, "Ga–Sn": 2.8, "Ba–Ga": 3.49}, "neighbours": {"Ba": "8 Ga (4 at 3.49 and 4 at 3.54 Å), 6 Au (4 at 3.53 and 2 at 3.66 Å) and 2 Sn at 3.66 Å", "Au1": "4 Ga at 2.80 Å, 4 Sn at 3.26 Å and 4 Ba at 3.66 Å [distorted cuboctahedron]", "Au2": "5 Ga (1 at 2.63 and 4 at 2.65 Å) and 4 Ba at 3.53 Å", "Ga1 and Ga2": "4 Au at 2.65 Å, 4 Ga at 3.26 Å and 4 Ba at 3.54 Å", "Ga3": "3 Au (1 at 2.63 and 2 at 2.80 Å), 2 Sn at 2.80 Å and 4 Ba at 3.49 Å", "Sn": "4 Ga at 2.80 Å, 4 Au at 3.26 Å and 4 Ba at 3.66 Å [distorted cuboctahedron]"}, "lowest_mixture_of_other_formulas": [{"formula": "BaAuGa3", "space_group": "Cmcm", "share_of_atoms": 0.5, "formation_energy_eV_per_atom": -0.594, "structure_is_by_analogy": true}, {"formula": "BaAu2Ga2", "space_group": "P4/nmm", "share_of_atoms": 0.25, "formation_energy_eV_per_atom": -0.625, "structure_is_by_analogy": true}, {"formula": "BaAu2Sn2", "space_group": "P4/nmm", "share_of_atoms": 0.25, "formation_energy_eV_per_atom": -0.641}], "energy_above_that_mixture_meV_per_atom": 15}, "structure": {"cell": {"a": 4.608, "c": 11.046}, "sites": [["Ba", "2g", 0, 0.5, 0.2572], ["Au", "1a", 0, 0, 0], ["Au", "2g", 0, 0.5, 0.6188], ["Ga", "1c", 0.5, 0.5, 0.5], ["Ga", "1d", 0, 0, 0.5], ["Ga", "2g", 0, 0.5, 0.8566], ["Sn", "1b", 0.5, 0.5, 0]], "relaxed_in": "r²SCAN", "before_relaxation": {"source": "a calculated one from the Alexandria database", "space_group": "P-4m2", "cell": {"a": 4.676, "c": 11.122}, "sites": [["Ba", "2g", 0, 0.5, 0.256], ["Au", "1a", 0, 0, 0], ["Au", "2g", 0, 0.5, 0.6195], ["Ga", "1c", 0.5, 0.5, 0.5], ["Ga", "1d", 0, 0, 0.5], ["Ga", "2g", 0, 0.5, 0.8575], ["Sn", "1b", 0.5, 0.5, 0]]}}, "notes_on_the_results": {"notes": ["No lower state came from starting with parallel spins."]}, "run_times": {"relaxation_and_ground_state": ["The learned potential PET-MAD, first guess at the structure, which DFT may not use (10 atoms): 11 s on 4 vCPUs (AMD EPYC).", "Our DFT code, r²SCAN single point, 5 runs (10 atoms): from 15 s (128 k-points, light settings) to 33 s (384 k-points) on 4 vCPUs (AMD EPYC), summing to 1.9 min.", "Our DFT code, r²SCAN relaxation, 2 runs (10 atoms): 15 s (192 k-points, 5 steps) and 18 s (384 k-points, 4 steps) on 16 vCPUs (AMD EPYC).", "Our DFT code, r²SCAN single point with band energies (10 atoms, 196 k-points, bands at 111 k-points): 18 s on 16 vCPUs (AMD EPYC).", "Our DFT code, r²SCAN single point with density of states (10 atoms, 147 k-points, 1,176-point k-mesh for the density of states): 27 s on 16 vCPUs (AMD EPYC).", "Our DFT code, r²SCAN+SOC single point with density of states (10 atoms, 147 k-points, 1,176-point k-mesh for the density of states): 52 s on 16 vCPUs (AMD EPYC).", "Together these used 43 vCPU-minutes."]}}